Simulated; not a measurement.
{"formula": "VFe2Zn", "space_group": "P4/mmm", "property": "magnetic ground state among collinear orders", "method": {"name": "r²SCAN", "program": "dft", "known_error": "On metals of V to Ni other than oxides and halides in our tests, it told rightly whether a magnet has a net moment or is an antiferromagnet in 82 of 96, made strong magnets' net moments 14% too large on average, and gave moments to 13 of 22 that have no magnetic order. Its competing phases and elements may have used any of our builds. Put on one zero, their energies agreed within 0.13 meV per atom in nine of ten, but about one magnetic run in fifty ended in another state."}, "notes": ["The moments are spins alone, and a site's is that within a sphere whose radius is about 0.4 of its atom's shortest bond.", "r²SCAN puts the magnetic metals Cr, Fe and Co too low in energy beside many of their compounds, so one that has been made can seem unstable, most of all where that element is among its competing phases.", "Plain r²SCAN's moments in the antiferromagnetic metals that we tested were about right where the measured ones are large, but 1 to 2 μB too high where those are about 2 μB or less. Plain r²SCAN also gives moments, small or large, to many metals that have no magnetic order."], "caution": "Some of these results are doubtful; see the notes after them.", "values": {"magnetic_order": "antiferromagnetic", "kind_of_order_is_decided_in_this_method": true, "net_moment_μB_per_formula_unit": 0.0, "site_moments_μB": {"V": [1.4, -1.4], "Fe": [2.41, -2.41]}, "list_of_orders": [{"order": "the ground state's order (spins opposed in all of the Fe–V pairs at 2.54 Å, none of the Fe–Fe pairs at 2.68 Å, all at 2.75 Å and none at 3.05 Å)", "energy_meV_per_magnetic_atom": -0.3}, {"order": "Fe opposed to V (spins opposed in all of the Fe–V pairs at 2.54 Å, none of the Fe–Fe pairs at 2.68 Å, none at 2.75 Å and none at 3.05 Å)", "energy_meV_per_magnetic_atom": 0}, {"order": "spins opposed in none of the Fe–Fe pairs at 2.68 Å, all at 2.75 Å and all at 3.05 Å (no moment on V)", "energy_meV_per_magnetic_atom": 54}]}, "structure": {"cell": {"a": 3.028, "c": 5.442}, "sites": [["V", "1a", 0, 0, 0], ["Fe", "2h", 0.5, 0.5, 0.2408], ["Zn", "1b", 0, 0, 0.5]], "relaxed_in": "r²SCAN", "starting_structure": "a calculated one from the Alexandria database"}, "ground_state": {"method": "r²SCAN", "program": "dft", "energy_above_hull_meV_per_atom": 121}, "notes_on_the_results": {"notes": ["By their coarse meshes of k-points, the list's energies can be several meV off.", "Spins are opposed in all of the Fe–V pairs at 2.51 Å and in none of the Fe–Fe pairs at 2.62 Å. The spins form alternating (001) layers, 1.3 to 2.8 Å apart.", "This is the lowest state found from 14 collinear starts. The list's distances and energies, per V or Fe atom, are from rougher runs with fewer k-points, on the structure relaxed from parallel spins. With the two compared states relaxed and with the full k-points, this state lies 5.7 meV per V or Fe atom below the state that parallel spins led to. Some spins of a parallel start turned over by themselves, so there is no relaxed parallel state to compare with. The list leaves out further states, from +84 up."]}}